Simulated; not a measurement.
{"title": "On bare amorphous HfO₂, SiF₄ converts the oxide: one Hf atom leaves with F ligands, and the rest of the reagent stays", "sort": "conversion", "process": "A model of a step in thermal atomic layer etching. Materials and reagents are varied systematically, so this pair needn't be a known or workable etch.", "surface": "bare amorphous HfO₂. The reacting atom is one of the top Hf atoms, chosen for its low coordination. It starts with 5 O as neighbours.", "notation": "Each energy is that of its equation's right side less the left, so it's negative where energy is released. What isn't in square brackets is a gas.", "series": [{"series": "On oxides, SiF₄ converts the oxide: a metal atom leaves with F ligands, and the rest of the reagent stays", "what_changes": "the surface", "here": "bare amorphous HfO₂"}, {"series": "On bare amorphous HfO₂, a reagent converts the oxide: one Hf atom leaves with F ligands, and the rest of the reagent stays", "what_changes": "the reagent", "here": "SiF₄"}], "method": {"slab": "The slab was cut from a glass that the learned potential PET-MAD-S 1.6 quenched from the melt, and that r²SCAN+rVV10 relaxed to zero stress. Its lower part is held, and carries three split water molecules. That potential placed the water, and annealed the slab, and r²SCAN+rVV10 then chose among several forms. For this record DFT relaxed all but the 49 held atoms of the slab's 93 (Hf₂₈H₆O₅₉), in a periodic cell of 11.05 by 10.82 Å at 92° (1.19 nm²) that is 30 Å high.", "dft": "Plane-wave PAW DFT in our DFT code, with a cutoff of 570 eV (around which the plane waves fade out), the Γ point alone, Gaussian smearing of 0.02 eV and a dipole correction. Each gas is one molecule in a box, at the same cutoff. Structures were converged on r²SCAN+rVV10's own forces, to 0.03 eV/Å unless a doubt says otherwise, by our optimiser, in which a learned potential only chooses the next point. Each energy is then a single point with a search for lower electronic states, magnetic ones included. The values in HSE06-D3(BJ), rev-vdW-DF2, RPBE and ωB97M-V are such single points on r²SCAN+rVV10's structures, and not those methods' own minima or saddles. RPBE has no dispersion term, so can put a state that dispersion binds, as it does a large adsorbed molecule, far too high.", "search": "Each changed surface was searched with the potential PET-MAD-S 1.6, learned from r²SCAN without spin, with D3(BJ) added, in 480 relaxations from random starts, short hot dynamics, ligands placed anew and hops of anions. Only forms in which every ligand is whole and bonded to some metal atom or the new centre, and no other metal atom has moved by over 1.6 Å, were counted. Those counts include a deeper search, from new starts and with more moves of anions, for the surface with 1 Si in place of its Hf atom. Molecules' shapes and spins were searched with the learned potential OrbMol-v2. DFT relaxed the lowest one or few of each, and its own lowest is given. A lower form may exist."}, "known_errors": ["This sort of step hasn't been checked against measurements on surfaces.", "A search with twice the effort and another seed led DFT to a form of one of the changed surfaces over 0.1 eV lower in 11 of 46 repeated cases (by up to 1.33 eV). Those repeats were made without any deeper search. On halides, slabs with 1.5 to 2.1 times the atoms changed 12 cases' energies by 0.076 eV on average (2.1% of their mean size), and by at most 0.22. VASP, on the same structures and where it found the same total moments, changed 26 cases' energies by 0.035 eV on average (1.3% of their mean size), and by at most 0.18. A finer k-mesh changed 24 cases' energies by 0.007 eV on average (0.2% of their mean size), and by at most 0.08.", "With two or more ligands on the atom, one search alone can miss a far lower form. ", "Molecules and crystals passed our check of the changes between like cases, against measured or tabulated enthalpies, which include the vibrations that these energies lack. r²SCAN+rVV10's mean errors, with their shares of the enthalpies' mean size, were 0.17 eV (5%) for 19 sublimations of halides, 0.10 eV (9%) for 13 gaseous dimers and adducts, 0.31 eV (33%) for 9 gas reactions that each exchange two to four F for Cl (half of it from InF₃ alone) and 0.33 eV (35%) for 4 reactions that form gaseous acetylacetonates. In the first two groups its values mostly lie above the enthalpies. On r²SCAN+rVV10's structures the four shares were 4, 8, 50 and 52% in HSE06-D3(BJ); 11, 10, 39 and 46% in rev-vdW-DF2; 43, 42, 41 and 53% in RPBE; 4, 5, 35 and 24% in ωB97M-V.", "Energies are electronic ones, extrapolated to no smearing, with no zero-point, thermal or entropy terms and no spin–orbit coupling. They hold for this slab and coverage, and the slab's size wasn't varied for this case.", "These are differences between minima. No barrier was calculated, nor any decomposition of the ligands, and each gas is the one written molecule, though some would condense or form larger ones.", "A conversion counts from the free reagent and the bare surface, so it includes the binding of all that stays. The merely adsorbed reagent may lie far lower, so a negative value doesn't show that the oxide is etched."], "doubts": ["This is one patch of 1.2 nm² of one glass, whose sites differ from each other and from other patches'."], "values": [{"quantity": "energy of the conversion", "definition": "[the starting surface] + SiF₄ → [the surface with 1 Si in place of its Hf atom] + HfF₄", "eV": {"r²SCAN+rVV10": 1.34, "HSE06-D3(BJ)": 1.17, "rev-vdW-DF2": 1.04, "RPBE": 0.52, "ωB97M-V": 1.42}, "agreement": "The 4 methods with dispersion agree on the sign, and span 0.38 eV, or 28% of r²SCAN+rVV10's value. RPBE, without dispersion, has the same sign as r²SCAN+rVV10."}], "states": {"about": "All of these are r²SCAN+rVV10's, unless a key names another method. An atom's number is its place in the cell, and a bonded neighbour is any atom within about 1.3 times the sum of the covalent radii. A slab's gap and edges are those of the whole thin slab at its k-points, surface states and underside included, so they aren't the material's own. Where a molecule has no bound empty level, its LUMO is a state of its box. The dipole is the whole cell's, and is positive where its positive end is on top. Numbers differ from state to state. Positions are those of the reacting atom, its ligands and their bonded neighbours, or of the atoms around a vacancy, with the vacuum along +z.", "each": [{"state": "the starting surface", "formula": "Hf₂₈H₆O₅₉", "bonded_neighbours_Å": {"Hf84": "O68 2.01, O83 2.01, O54 2.02, O81 2.06, O78 2.22"}, "bonds_that_tie_it_to_the_surface_Å": {"Hf84": [2.01, 2.01, 2.02, 2.06, 2.22]}, "bader_charges_e": {"Hf84": 2.67}, "gap_eV": {"r²SCAN+rVV10": 4.29, "HSE06-D3(BJ)": 5.35}, "band_edges_from_the_vacuum_eV": {"r²SCAN+rVV10": {"highest_filled": -7.09, "lowest_empty": -2.8}, "HSE06-D3(BJ)": {"highest_filled": -7.79, "lowest_empty": -2.43}}, "dipole_e_Å": -0.37, "positions_Å": "O54 0.50 6.81 13.90; O68 3.05 8.14 14.26; O78 0.85 4.96 15.83; O81 3.36 5.31 15.56; O83 0.99 8.44 15.93; Hf84 1.97 6.80 15.29"}, {"state": "SiF₄", "formula": "SiF₄", "bonded_neighbours_Å": {"Si1": "F4 1.56, F5 1.56, F2 1.56, F3 1.56"}, "bader_charges_e": {"Si1": 3.4, "F5": -0.85}}, {"state": "the surface with 1 Si in place of its Hf atom", "formula": "Hf₂₇SiH₆O₅₉", "other_starts_relaxed_by_dft_lie_higher_by_eV": [0.12, 0.25], "bonded_neighbours_Å": {"Si93": "O51 1.59, O68 1.64, O83 1.64, O54 1.68"}, "bonds_that_tie_it_to_the_surface_Å": {"Si93": [1.59, 1.64, 1.64, 1.68]}, "bader_charges_e": {"Si93": 3.29}, "gap_eV": {"r²SCAN+rVV10": 4.2, "HSE06-D3(BJ)": 5.34}, "band_edges_from_the_vacuum_eV": {"r²SCAN+rVV10": {"highest_filled": -7.1, "lowest_empty": -2.91}, "HSE06-D3(BJ)": {"highest_filled": -7.85, "lowest_empty": -2.51}}, "dipole_e_Å": -0.54, "positions_Å": "O51 1.71 5.71 15.34; O54 0.37 7.10 13.86; O68 2.91 8.03 14.25; O83 0.98 8.48 15.81; Si93 1.65 7.25 14.94"}, {"state": "HfF₄", "formula": "HfF₄", "bonded_neighbours_Å": {"Hf1": "F5 1.89, F2 1.89, F4 1.89, F3 1.89"}, "bader_charges_e": {"Hf1": 2.78, "F2": -0.69, "F3": -0.69, "F4": -0.69, "F5": -0.69}, "homo_lumo_gap_eV": {"r²SCAN+rVV10": 9.38, "HSE06-D3(BJ)": 10.48}, "positions_Å": "Hf1 7.72 7.95 7.55; F2 6.52 6.53 7.22; F3 7.17 9.48 6.59; F4 7.73 8.34 9.40; F5 9.46 7.45 7.01"}]}, "run_times": ["r²SCAN+rVV10 relaxation in our DFT code, with the learned potential PET-MAD choosing the steps, 4 runs (93 atoms): 36 to 89 s each on 16 vCPUs (AMD EPYC).", "r²SCAN+rVV10 single point in our DFT code, with a search for lower electronic states, 4 runs (93 atoms): 109 to 247 s each on 16 vCPUs (AMD EPYC, Intel Xeon).", "search for low forms with the learned potential PET-MAD and D3(BJ), 4 runs (93 to 96 atoms): 1,976 to 4,095 s each on 16 vCPUs (AMD EPYC, Intel Xeon).", "search for low forms with the learned potential PET-MAD and D3(BJ) (93 atoms): 1,671 s on 32 vCPUs (AMD EPYC).", "rev-vdW-DF2 single point in our DFT code, with a search for lower electronic states, 2 runs (93 atoms): 45 to 138 s each on 16 vCPUs (AMD EPYC, Intel Xeon).", "RPBE single point in our DFT code, with a search for lower electronic states, 2 runs (93 atoms): 38 to 56 s each on 16 vCPUs (AMD EPYC).", "HSE06-D3(BJ) single point in our DFT code, with a search for lower electronic states, 2 runs (93 atoms): 17 to 19 s each on one H200.", "ωB97M-V single point in our DFT code, with a search for lower electronic states, 2 runs (93 atoms): 45 to 49 s each on one H200.", "search for a molecule's low forms with the learned potential OrbMol-v2, 2 runs (5 atoms): 16 to 18 s each on 8 vCPUs (AMD EPYC, Intel Xeon).", "r²SCAN+rVV10 relaxation of a molecule in our DFT code, with the learned potential OrbMol-v2 choosing the steps, 2 runs (5 atoms): 15 to 21 s each on 16 vCPUs (AMD EPYC).", "r²SCAN+rVV10 single point of a molecule in our DFT code, with a search for lower electronic states, 2 runs (5 atoms): 31 to 57 s each on 8 vCPUs (AMD EPYC).", "rev-vdW-DF2 single point of a molecule in our DFT code, with a search for lower electronic states, 2 runs (5 atoms): 22 to 24 s each on 8 vCPUs (AMD EPYC).", "RPBE single point of a molecule in our DFT code, with a search for lower electronic states, 2 runs (5 atoms): 10 to 11 s each on 8 vCPUs (AMD EPYC).", "HSE06-D3(BJ) single point of a molecule in our DFT code, with a search for lower electronic states (5 atoms): 26 s on 8 vCPUs (AMD EPYC).", "ωB97M-V single point of a molecule in our DFT code, with a search for lower electronic states (5 atoms): 57 s on 8 vCPUs (AMD EPYC).", "HSE06-D3(BJ) single point of a molecule in our DFT code, with a search for lower electronic states (5 atoms): 11 s on one H200.", "ωB97M-V single point of a molecule in our DFT code, with a search for lower electronic states (5 atoms): 17 s on one H100."]}